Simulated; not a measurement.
{"formula": "Nb2Cr3Ga", "space_group": "R-3m", "property": "magnetic ground state among collinear orders", "method": {"name": "r²SCAN", "program": "dft", "known_error": "On metals of V to Ni other than oxides and halides in our tests, it told rightly whether a magnet has a net moment or is an antiferromagnet in 82 of 96, made strong magnets' net moments 14% too large on average, and gave moments to 13 of 22 that have no magnetic order. Its competing phases and elements may have used any of our builds. Put on one zero, their energies agreed within 0.13 meV per atom in nine of ten, but about one magnetic run in fifty ended in another state."}, "notes": ["r²SCAN puts the magnetic metals Cr, Fe and Co too low in energy beside many of their compounds, so one that has been made can seem unstable, most of all where that element is among its competing phases."], "values": {"magnetic_order": "none", "kind_of_order_is_decided_in_this_method": true, "net_moment_μB_per_formula_unit": 0.0}, "structure": {"cell": {"a": 4.81, "c": 12.59}, "sites": [["Nb", "6c", 0, 0, 0.3777], ["Cr", "9d", 0.5, 0, 0.5], ["Ga", "3a", 0, 0, 0]], "relaxed_in": "r²SCAN", "starting_structure": "a calculated one from the Alexandria database"}, "ground_state": {"method": "r²SCAN", "program": "dft", "energy_above_hull_meV_per_atom": 149}, "notes_on_the_results": {"notes": ["No lower state came from starting with parallel or opposed spins."]}}